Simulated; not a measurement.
{"formula": "C9H6CrO3", "space_group": "P2_1/m", "property": "Bader charges", "method": {"name": "r²SCAN+rVV10, with Bader's analysis of the density", "program": "our DFT code", "known_error": "In our tests on over 100 crystals, our DFT code's and VASP's mean charges of an element differed by 0.01 e in the median, and by about 0.3 e at most, in perchlorates, where our DFT code's match a calculation with all the electrons."}, "notes": ["Sites are numbered by element in the order of the structure's list, and are given only where an element's atoms differ by 0.05 e or more.", "A Bader charge is not an oxidation state: in a salt it's usually smaller, and in an alloy it also counts how the atoms share the space.", "Our own script averages the atoms' charges, and gives any maximum of the density on a bond between two like atoms of a non-metal or metalloid to those atoms.", "The remaining notes are on the crystal's structure and ground state.", "In a crystal of molecules, the gap in r²SCAN+rVV10 was typically 35 to 45% narrower than by G₀W₀ in our tests."], "values": {"mean_charges_e": {"Cr": 1.18, "H": 0.11, "C": 0.21, "O": -1.23}, "charges_of_unlike_sites_e": {"C1": 0.85, "C2": -0.11, "C3": -0.11, "C4": -0.11, "C5": 0.83}, "mean_basin_volumes_Å3": {"Cr": 8.9, "H": 5.9, "C": 10.5, "O": 19.1}}, "structure": {"cell": {"a": 5.878, "b": 10.782, "c": 6.422, "beta": 99.8}, "sites": [["Cr", "2e", 0.1669, 0.25, 0.4828], ["H", "4f", 0.1074, 0.0187, 0.7316], ["H", "4f", 0.2559, 0.6345, 0.3968], ["H", "4f", 0.4698, 0.1351, 0.8642], ["C", "2e", 0.944, 0.25, 0.2491], ["C", "4f", 0.099, 0.6843, 0.3358], ["C", "4f", 0.1053, 0.1192, 0.7369], ["C", "4f", 0.3115, 0.1851, 0.8108], ["C", "4f", 0.3252, 0.1347, 0.3592], ["O", "2e", 0.7957, 0.25, 0.1048], ["O", "4f", 0.4275, 0.0631, 0.2759]], "relaxed_in": "r²SCAN+rVV10", "starting_structure": "a measured one from the Crystallography Open Database"}, "ground_state": {"method": "r²SCAN+rVV10", "program": "our DFT code", "energy_above_hull_meV_per_atom": 354, "magnetic_order": "none"}, "notes_on_the_results": {"notes": ["The basins leave out 3% of the cell, where the density is under 0.001 electrons per bohr³."]}, "run_times": {"this_property": ["Our DFT code, r²SCAN+rVV10 single point with Bader charges (38 atoms, 108 k-points): 21 s on 16 vCPUs (AMD EPYC)."]}}